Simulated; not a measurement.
{"formula": "Ca2Sn3O8", "space_group": "P6_3mc", "property": "Raman spectrum", "method": {"name": "harmonic modes at Γ, from force constants, Born charges and Raman tensors by perturbation theory in r²SCAN, with Placzek's formula for a powder's areas at 532 nm and 300 K, off resonance", "program": "The DFT code, with our own scripts for the modes, their symmetries and their areas", "known_error": "In our tests on 40 insulators, half of 110 measured Raman lines were met within 1.4%, and nine in ten within 7%; the line of largest area was the one that is measured strongest in 8 of 10 crystals (whose spectra we took from memory), and no efficiency was set against a measured one."}, "notes": ["Strongest means of largest area. Widths aren't calculated, and a narrow line may stand taller.", "Only a few kinds of bond are examined in naming a mode's motion, so it may also stretch others.", "The values leave out spin–orbit coupling.", "The remaining notes are on the crystal's structure and ground state.", "The gap in r²SCAN is typically 20 to 30% too narrow, by our tests."], "caution": "Some of these results are doubtful; see the notes after them.", "structure": {"cell": {"a": 6.391, "c": 10.432}, "sites": [["Ca", "2b", "1/3", "2/3", 0], ["Ca", "2b", "1/3", "2/3", 0.3845], ["Sn", "6c", 0.1643, 0.8357, 0.6693], ["O", "2a", 0, 0, 0.065], ["O", "2b", "1/3", "2/3", 0.7772], ["O", "6c", 0.161, 0.839, 0.2626], ["O", "6c", 0.4765, 0.5235, 0.5597]], "relaxed_in": "r²SCAN", "starting_structure": "a calculated one from the Alexandria database"}, "values": {"lines_allowed_by_symmetry": 34, "strongest_line_cm-1": 632, "strongest_line_percent_of_area": 34, "strongest_line_efficiency_1e-9_per_cm_per_sr": 65, "total_efficiency_1e-9_per_cm_per_sr": 190, "lines": [{"frequency_cm-1": 59, "symmetry": "E2", "area_percent_of_strongest": "<1", "kinetic_energy_and_motion": "Sn 74%, O 21%"}, {"frequency_cm-1": 125, "symmetry": "E2", "area_percent_of_strongest": "<1", "kinetic_energy_and_motion": "Sn 81%"}, {"frequency_cm-1": 126, "symmetry": "E1", "area_percent_of_strongest": 1, "kinetic_energy_and_motion": "Sn 86%"}, {"frequency_cm-1": 153, "symmetry": "E2", "area_percent_of_strongest": 3, "kinetic_energy_and_motion": "Ca 48%, O 47%"}, {"frequency_cm-1": 162, "symmetry": "A1", "area_percent_of_strongest": 23, "kinetic_energy_and_motion": "Ca 73%, O 21%"}, {"frequency_cm-1": 164, "symmetry": "E1", "area_percent_of_strongest": 3, "kinetic_energy_and_motion": "Ca 44%, Sn 43%"}, {"frequency_cm-1": 181, "symmetry": "E2", "area_percent_of_strongest": "<1", "kinetic_energy_and_motion": "Sn 56%, Ca 37%"}, {"frequency_cm-1": 197, "symmetry": "E1", "area_percent_of_strongest": "<1", "kinetic_energy_and_motion": "O 60%, Ca 28%"}, {"frequency_cm-1": 237, "symmetry": "E2", "area_percent_of_strongest": 4, "kinetic_energy_and_motion": "O 61%, Ca 28%"}, {"frequency_cm-1": 253, "symmetry": "E1", "area_percent_of_strongest": 1, "kinetic_energy_and_motion": "Ca 52%, O 25%, Sn 23%"}, {"frequency_cm-1": 255, "symmetry": "A1", "area_percent_of_strongest": 2, "kinetic_energy_and_motion": "Ca 82%"}, {"frequency_cm-1": 279, "symmetry": "E1", "area_percent_of_strongest": 1, "kinetic_energy_and_motion": "Sn 34%, O 33%, Ca 33%"}, {"frequency_cm-1": 295, "symmetry": "E2", "area_percent_of_strongest": "<1", "kinetic_energy_and_motion": "Ca 41%, Sn 32%, O 27%"}, {"frequency_cm-1": 299, "symmetry": "A1", "area_percent_of_strongest": "<1", "kinetic_energy_and_motion": "Sn 46%, O 39%, Ca 15%"}, {"frequency_cm-1": 330, "symmetry": "E1", "area_percent_of_strongest": "<1", "kinetic_energy_and_motion": "O 91%; stretches Sn–O"}, {"frequency_cm-1": 344, "symmetry": "E2", "area_percent_of_strongest": "<1", "kinetic_energy_and_motion": "O 87%; stretches Sn–O"}, {"frequency_cm-1": 357, "symmetry": "A1", "area_percent_of_strongest": 5, "kinetic_energy_and_motion": "Sn 48%, O 42%"}, {"frequency_cm-1": 373, "symmetry": "E2", "area_percent_of_strongest": 1, "kinetic_energy_and_motion": "O 84%"}, {"frequency_cm-1": 374, "symmetry": "E1", "area_percent_of_strongest": 3, "kinetic_energy_and_motion": "O 82%"}, {"frequency_cm-1": 404, "symmetry": "E1", "area_percent_of_strongest": "<1", "kinetic_energy_and_motion": "O 85%; stretches Sn–O"}, {"frequency_cm-1": 408, "symmetry": "E2", "area_percent_of_strongest": 1, "kinetic_energy_and_motion": "O 81%, Sn 17%; stretches Sn–O"}, {"frequency_cm-1": 430, "symmetry": "A1", "area_percent_of_strongest": 4, "kinetic_energy_and_motion": "O 90%"}, {"frequency_cm-1": 469, "symmetry": "A1", "area_percent_of_strongest": 19, "kinetic_energy_and_motion": "O 89%"}, {"frequency_cm-1": 483, "symmetry": "E2", "area_percent_of_strongest": 28, "kinetic_energy_and_motion": "O 94%; stretches Sn–O"}, {"frequency_cm-1": 487, "symmetry": "A1", "area_percent_of_strongest": 11, "kinetic_energy_and_motion": "O 90%; stretches Sn–O"}, {"frequency_cm-1": 494, "symmetry": "E1", "area_percent_of_strongest": 21, "kinetic_energy_and_motion": "O 94%; stretches Sn–O"}, {"frequency_cm-1": 521, "symmetry": "E1", "area_percent_of_strongest": 4, "kinetic_energy_and_motion": "O 93%; stretches Sn–O"}, {"frequency_cm-1": 527, "symmetry": "E2", "area_percent_of_strongest": 3, "kinetic_energy_and_motion": "O 93%; stretches Sn–O"}, {"frequency_cm-1": 549, "symmetry": "E2", "area_percent_of_strongest": "<1", "kinetic_energy_and_motion": "O 92%; stretches Sn–O"}, {"frequency_cm-1": 550, "symmetry": "E1", "area_percent_of_strongest": 8, "kinetic_energy_and_motion": "O 92%; stretches Sn–O"}, {"frequency_cm-1": 593, "symmetry": "E2", "area_percent_of_strongest": "<1", "kinetic_energy_and_motion": "O 99%; stretches Sn–O"}, {"frequency_cm-1": 594, "symmetry": "E1", "area_percent_of_strongest": 5, "kinetic_energy_and_motion": "O 99%; stretches Sn–O"}, {"frequency_cm-1": 613, "symmetry": "A1", "area_percent_of_strongest": 38, "kinetic_energy_and_motion": "O 98%; stretches Sn–O"}, {"frequency_cm-1": 632, "symmetry": "A1", "area_percent_of_strongest": 100, "kinetic_energy_and_motion": "O 100%"}], "optical_modes_by_where_symmetry_allows_them": {"Raman": "13E2", "Raman and infrared": "9A1 + 12E1", "neither Raman nor infrared": "3A2 + 10B1 + 3B2"}, "mean_electronic_permittivity": 3.45}, "ground_state": {"method": "r²SCAN", "program": "dft", "energy_above_hull_meV_per_atom": 81, "magnetic_order": "none"}, "notes_on_the_results": {"notes": ["In the vibration at 632 cm⁻¹, with the largest move of an atom taken as 0.1 Å, the first-order changes of length include +0.01 to +0.06 Å for Sn–O (2.05 to 2.18 Å long, and changing most at 2.09) and −0.10 to +0.02 Å for Ca–O (2.20 to 2.42 Å long, and changing most at 2.20).", "For the three strongest lines, the sites with at least 15% of the kinetic energy are: O4 (76%) and O2 (17%) in the A1 line at 632 cm⁻¹; O3 (82%) in the A1 line at 613 cm⁻¹; O4 (70%) and O3 (20%) in the E2 line at 483 cm⁻¹. An element's sites are numbered in the structure's order.", "With a least direct gap of only 2.87 eV in r²SCAN, the Raman strengths are rough, and in our test a gap of 1.2 eV gave ZnO the wrong strongest line. They grow fast as a gap narrows, so any error in the gap shows in them, and a laser of 2.33 eV that is near the real gap, or above it, gives other strengths, by resonance.", "Polar modes are given at their transverse frequencies, with only the Raman area that is scattered within about 15 cm⁻¹ of those. Their longitudinal and oblique waves scatter at other frequencies, up to 662 cm⁻¹, and are left out of the lines, the total and the shares.", "A separate calculation of its harmonic spectrum, by frozen waves, found no imaginary mode at its own wavevectors.", "The remaining notes are on the crystal's structure and ground state.", "Another structure of this formula, one from the Materials Project in space group C2/m, lies 65 meV per atom below the crystal."]}, "run_times": {"this_property": ["r²SCAN DFPT Γ-point phonons, permittivity and Born charges with their ground state (26 atoms, 75 k-points, further k-points of its own for the field's response): 87 s on 16 vCPUs (AMD EPYC).", "r²SCAN DFPT Raman tensors and χ⁽²⁾ with their ground state (26 atoms, 48 k-points, further k-points of its own for the field's response): 2.1 min on 16 vCPUs (Intel Xeon).", "Together these used 56 vCPU-minutes."]}}